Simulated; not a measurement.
{"material": "amorphous Sn₆₁Zn₂₀Hf₁₉ oxide", "nominal_atomic_percent": {"Hf": 6.79, "O": 64.29, "Sn": 21.79, "Zn": 7.14}, "how_its_cells_were_made": "The learned potential PET-MAD-S 1.6 cooled 6 melts of about 101 atoms (starting temperature 3200 to 3900 K) at 71 to 220 K/ps, with its pressure corrected to DFT's, to 45% of their starting temperature, and then to 300 K in a few ps. VASP, in r²SCAN+rVV10 without spin, then relaxed each glass's atoms and volume at 0 K. Springs kept the hot anions from pairing. So fast a quench leaves more disorder than a real glass has, and the composition may really crystallise or unmix.", "cell": "Number 6 of 6. One cell's values scatter about the glass's.", "atoms_in_the_cell": {"Hf": 7, "O": 65, "Sn": 22, "Zn": 7}, "structure": {"method": "A learned potential's quench, last relaxed in r²SCAN+rVV10 by our DFT code.", "cubic_cell_side_angstrom": 10.808, "positions_angstrom": {"Hf": [[3.73, 3.2, 9.1], [1.3, 10.61, 4.94], [8.6, 9.26, 9.34], [9.45, 5.0, 7.03], [7.67, 7.21, 0.87], [4.96, 4.9, 3.21], [1.69, 9.95, 1.87]], "O": [[10.5, 9.56, 6.09], [1.99, 2.19, 8.53], [5.22, 2.68, 7.6], [6.72, 4.43, 2.27], [5.15, 9.85, 8.63], [1.61, 6.0, 3.1], [8.42, 0.13, 4.74], [10.12, 5.73, 4.34], [8.76, 2.99, 3.4], [3.2, 8.68, 2.49], [4.69, 1.38, 9.7], [10.75, 0.25, 2.72], [0.19, 1.28, 5.78], [7.43, 0.03, 9.73], [10.46, 8.41, 8.95], [6.65, 6.09, 4.05], [0.69, 3.6, 2.5], [9.79, 6.94, 6.8], [10.09, 4.22, 8.71], [8.62, 9.0, 0.75], [5.47, 5.71, 6.89], [1.09, 8.84, 3.81], [4.11, 6.31, 4.39], [3.01, 4.55, 7.87], [9.24, 8.38, 3.71], [7.41, 2.53, 9.54], [1.48, 6.02, 0.03], [4.56, 6.81, 9.27], [0.66, 10.02, 10.76], [2.98, 8.58, 0.02], [7.07, 8.47, 5.8], [3.86, 5.5, 1.62], [5.27, 10.19, 0.87], [2.44, 3.32, 5.16], [7.57, 4.8, 7.94], [2.84, 3.33, 0.12], [7.43, 5.53, 10.63], [5.79, 7.41, 1.45], [7.73, 1.88, 6.97], [4.92, 8.99, 4.45], [5.38, 3.49, 4.79], [10.13, 1.03, 8.56], [8.36, 9.9, 7.51], [0.16, 4.01, 6.21], [2.47, 0.51, 3.39], [5.55, 0.96, 3.85], [3.77, 3.19, 2.79], [2.16, 9.23, 6.2], [2.51, 10.34, 8.67], [1.8, 6.52, 5.9], [4.32, 8.0, 6.76], [8.11, 4.42, 5.55], [0.48, 8.2, 1.43], [5.93, 2.14, 1.28], [3.03, 0.75, 5.89], [0.07, 1.96, 0.11], [8.88, 3.4, 0.68], [5.58, 0.19, 6.52], [2.71, 0.55, 0.61], [6.96, 9.61, 2.98], [7.44, 7.68, 9.53], [5.32, 4.31, 9.9], [8.36, 0.93, 1.8], [1.92, 7.41, 8.45], [9.0, 6.25, 2.05]], "Sn": [[9.31, 0.59, 6.59], [2.02, 4.67, 1.37], [10.68, 7.19, 3.0], [10.04, 2.26, 1.98], [6.31, 1.03, 8.34], [3.83, 10.0, 7.06], [1.11, 7.93, 10.3], [6.51, 10.28, 4.92], [5.63, 7.2, 5.41], [8.32, 4.97, 3.57], [3.81, 1.96, 4.4], [5.12, 9.03, 2.44], [1.15, 0.77, 9.65], [6.32, 5.94, 8.97], [9.41, 2.67, 9.64], [0.67, 8.04, 7.04], [6.84, 3.67, 0.33], [1.19, 4.82, 4.73], [3.96, 10.26, 10.16], [3.42, 6.4, 7.57], [6.46, 3.74, 6.49], [8.93, 10.04, 2.67]], "Zn": [[4.0, 6.91, 0.32], [6.82, 0.52, 0.63], [1.43, 2.6, 6.75], [3.93, 2.04, 1.17], [8.93, 8.39, 5.69], [6.98, 2.08, 3.06], [2.7, 7.66, 4.19]]}}, "density": {"method": "The volume that VASP's r²SCAN+rVV10 gave after the learned potential's quench.", "known_error": "It was 4% from the measured density (root mean square) in 45 oxide glasses and dense films.", "g_per_cm3": 7.05}, "thermal_conductivity": {"method": "Calculated by the harmonic theory of Allen and Feldman, in r²SCAN+rVV10 without spin, by our plane-wave PAW DFT code. That relaxed the cell's atoms again at its volume, to 0.003 eV/Å, and found its force constants by perturbation theory, at 500 eV and Γ. They were interpolated to 4×4×4 wavevectors, with the long-ranged forces of the Born charges. A mode's diffusivity sums its couplings to the others by the heat flux, and we gave that sum's delta function a Gaussian's standard deviation of 1 meV, which is four spacings of the lower half of the modes. The modes have Bose–Einstein statistics, and the structure is frozen at every temperature. Anharmonicity, the long free paths of sound waves, any electrons' heat and a film's interfaces are left out.", "known_error": "It usually reads low, and it failed its check on films. For about 55 bulk oxide glasses at room temperature, it gave a median 0.8 of the measured value, and 0.65 to 1.1 for eight in ten. About a quarter of those were measured as diffusivities, which we multiplied by our own heat capacities. For 19 oxide and nitride films the median was 0.8 too, but that range was 0.5 to 1.6, and it predicted the changes between one laboratory's films no better than assuming none. In–Zn and In–Ga–Zn oxides read 0.45 to 0.75, and no oxide of Hf or Zr could be checked. Other temperatures are nearly unchecked, and the cold values can be much lower still, as Si₃N₄'s was at 100 K.", "at_300_k_w_per_m_k": 0.866, "along_x_y_and_z_at_300_k_w_per_m_k": [0.882, 0.835, 0.881], "by_temperature_w_per_m_k": {"100 K": 0.45, "150 K": 0.61, "200 K": 0.726, "250 K": 0.808, "300 K": 0.866, "400 K": 0.939, "500 K": 0.978, "600 K": 1.0}, "notes_on_the_results": {"cautions": ["It had an imaginary mode of 4.9 cm⁻¹ at Γ, and was pushed along that and relaxed again."]}}, "dielectric_response": {"method": "Perturbation theory in r²SCAN+rVV10 by our DFT code, on a shifted 2×2×2 mesh, with the ions' part from the harmonic modes at Γ. One soft mode can dominate that part in a cell.", "known_error": "These weren't themselves checked against measurements. In 356 oxide cells both constants were a median 2% above those of a method in VASP, whose static constant erred by about 25% against measured oxides. That one was 1.6 to 1.8 times too high for five of nine films with much La or Zr, and only 0.4 to 0.6 of the four highest measured constants, those of Nb₂O₅, SrTa₂O₆, LaLuO₃ and a bismuth borate.", "electronic_dielectric_constant": 4.23, "static_dielectric_constant": 16.4, "mean_born_charges_e": {"Hf": 4.76, "O": -2.17, "Sn": 4.16, "Zn": 2.29}}, "notes_on_the_results": {"remarks": ["1 of the 6 melts showed Bragg peaks at first, and ended amorphous only when cooled again, faster."]}, "run_times": ["r²SCAN+rVV10 relaxation, perturbation theory with a field and Allen–Feldman sums in our DFT code (101 atoms): 1,384 s on 16 vCPUs (AMD EPYC)."]}